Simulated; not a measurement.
{"material": "amorphous Hf₅₇Si₂₃Ti₁₃Al₇ oxide", "family": "amorphous high-κ oxides", "design": {"base": "Hf", "second": "Al", "second_percent": 7, "third": "Si", "third_percent": 23, "fourth": "Ti", "fourth_percent": 13, "nitrogen": 0}, "nominal_atomic_percent": {"Al": 2.36, "Hf": 19.22, "O": 66.27, "Si": 7.76, "Ti": 4.38}, "method": "One cell of this glass, which learned potentials quenched from the melt and DFT then relaxed. One cell's values scatter about the glass's. Springs kept the hot anions from pairing. So fast a quench leaves more disorder than a real glass has, and the composition may really crystallise or unmix. VASP then calculated the cells in r²SCAN+rVV10 at one k-point, without spin. A cell counts as relaxed if no force is over 0.15 eV/Å. A learned potential proposes how the ions follow a strain or a field, and directions in which it slides are pinned. That can leave one cell's modulus a fifth too high. The moduli are Voigt's averages, an upper bound. Neighbours are counted within 1.32 times the cation's usual distance to its three nearest anions, and their means are over the cations. The mean bond length averages each kind of bond's median. The formation energy is from the elements' crystals and molecules, whose runs had their own cutoff and k-meshes, with no correction. The electrons' responses are plain r²SCAN's. The spectrum is of independent electrons on a finer mesh, with the empty bands raised by HSE06's shift. Tauc's line is fitted where α is 30,000 to 200,000 per cm, and no gap is given where it ends well below the cells' lowest transitions. The index is at 633 nm, from ε∞ in a finite field, with that spectrum's dispersion.", "check_against_measurements": {"summary": "Against measurements on dense films and bulk glasses of oxides and oxynitrides, this method's mean error, and its root-mean-square error in a change, were: density 1% low and 5% (45 cases); Young's modulus 18% low and 21% (29 cases); index 1% high and 3% (34 cases); dielectric constant κ 3% low and 37% (76 cases); Tauc gap 13% low and 23% (31 cases, and 1 with no value). Over amorphous materials of all sorts, they were 1% high and 2% for 50 bond lengths, and 1% high and 13% for 53 coordination numbers. No formation energy or thermal conductivity was compared.", "properties": {"density": {"bar": "met", "least_change_taken_as_resolved": "12%"}, "Young's modulus": {"bar": "missed, with an error in a change of 21% (23% among films), against a bar of 11% and 64% for predicting no change", "least_change_taken_as_resolved": "26%"}, "refractive index": {"bar": "missed, with an error in a change of 4.1% among films, against a bar of 3.5% and 19% for predicting no change", "least_change_taken_as_resolved": "7%"}, "dielectric constant κ": {"bar": "missed, with an error in a change of 37% (45% among films), against a bar of 15% and 90% for predicting no change", "least_change_taken_as_resolved": "57%"}, "Tauc gap": {"bar": "missed, with an error in a change of 23%, against a bar of 9% and 39% for predicting no change", "least_change_taken_as_resolved": "26%"}, "mean bond length": {"bar": "missed, with an error in a change of 2.7% among films, against a bar of 2% and 22% for predicting no change", "least_change_taken_as_resolved": "4%"}, "mean coordination number": {"bar": "missed, with an error in a change of 13% (15% among films), against a bar of 10% and 69% for predicting no change", "least_change_taken_as_resolved": "17%"}}}, "atoms_in_the_cell": {"Al": 4, "Hf": 19, "O": 66, "Si": 7, "Ti": 4}, "density_g_per_cm3": 6.609, "youngs_modulus_gpa": 110.57, "mean_coordination": 5.647, "mean_bond_length_angstrom": 1.996, "formation_energy_ev_per_atom": -3.431, "static_dielectric_constant": 17.035, "refractive_index": 1.948, "tauc_gap_ev": 4.399, "bulk_modulus_gpa": 82.905, "shear_modulus_gpa": 43.269, "electronic_dielectric_constant": 3.689, "hse06_gap_between_levels_at_gamma_ev": 4.33, "failures": [], "structure_from_the_learned_potential": {"cubic_cell_side_angstrom": 10.753, "positions_angstrom": {"Al": [[9.118, 2.583, 7.337], [9.395, 3.555, 9.972], [1.29, 2.022, 5.846], [6.5, 1.66, 5.88]], "Hf": [[2.939, 9.045, 1.678], [5.366, 9.457, 10.332], [4.744, 4.03, 8.128], [4.06, 3.272, 0.509], [3.939, 6.47, 10.276], [7.239, 2.736, 2.697], [0.612, 7.212, 5.351], [0.401, 7.623, 10.602], [4.1, 6.662, 6.257], [1.281, 5.822, 2.469], [1.606, 4.132, 8.372], [9.813, 5.983, 8.059], [7.018, 1.962, 10.45], [5.447, 5.99, 2.793], [8.687, 6.133, 2.844], [2.439, 9.803, 5.277], [0.105, 9.375, 3.18], [7.284, 6.542, 9.963], [3.907, 0.963, 7.449]], "O": [[2.572, 1.958, 0.493], [5.702, 5.188, 6.63], [7.84, 6.364, 7.436], [8.717, 5.134, 9.547], [2.748, 1.095, 5.58], [8.366, 9.554, 5.334], [4.348, 10.278, 1.112], [2.221, 10.129, 3.275], [7.856, 5.95, 5.015], [4.445, 5.973, 4.412], [10.581, 1.548, 6.68], [1.175, 8.667, 9.096], [5.591, 0.078, 6.22], [6.798, 9.345, 1.346], [5.352, 2.418, 7.01], [7.983, 3.789, 6.611], [9.609, 7.598, 4.107], [1.398, 3.687, 6.325], [9.013, 9.631, 2.587], [1.421, 7.703, 3.457], [4.189, 8.789, 5.39], [10.497, 0.516, 4.083], [1.78, 5.482, 4.516], [4.407, 5.173, 1.291], [0.727, 2.843, 4.302], [5.234, 2.659, 9.659], [7.72, 0.981, 1.504], [8.476, 2.304, 9.01], [9.016, 2.613, 3.535], [4.025, 7.383, 8.307], [0.868, 9.118, 1.225], [7.845, 6.409, 1.062], [4.307, 10.314, 8.826], [9.346, 7.629, 9.533], [8.287, 3.262, 0.617], [8.158, 1.285, 6.375], [6.932, 8.419, 9.132], [0.411, 3.274, 10.358], [6.922, 7.451, 3.193], [6.411, 8.113, 6.07], [2.899, 2.51, 8.156], [0.25, 1.863, 1.859], [1.875, 4.03, 1.714], [3.372, 8.553, 10.367], [0.478, 9.357, 5.313], [5.671, 5.366, 9.388], [10.393, 6.505, 1.523], [10.282, 3.858, 8.121], [5.546, 7.41, 0.166], [2.438, 10.229, 7.287], [10.535, 5.442, 6.07], [3.226, 4.512, 9.758], [6.917, 0.048, 9.793], [9.856, 7.674, 6.754], [0.828, 5.973, 9.115], [9.157, 9.958, 0.075], [4.607, 8.028, 2.522], [6.3, 2.174, 4.27], [7.035, 4.745, 2.918], [5.683, 2.54, 1.355], [6.05, 9.836, 3.881], [9.329, 10.109, 7.835], [10.375, 4.966, 3.575], [2.253, 7.7, 6.387], [3.217, 5.113, 7.282], [2.227, 6.812, 0.869]], "Si": [[8.223, 10.227, 1.368], [0.595, 4.445, 4.985], [5.707, 9.417, 5.426], [7.314, 5.215, 6.375], [10.424, 1.954, 3.362], [6.084, 8.753, 2.701], [1.231, 2.749, 0.918]], "Ti": [[8.322, 7.736, 5.715], [2.824, 8.856, 8.491], [9.477, 10.716, 6.131], [8.424, 9.479, 9.232]]}}, "structure_relaxed_by_dft": {"cubic_cell_side_angstrom": 10.749, "positions_angstrom": {"Al": [[9.097, 2.588, 7.332], [9.382, 3.55, 9.969], [1.288, 2.009, 5.849], [6.469, 1.656, 5.881]], "Hf": [[2.942, 9.055, 1.686], [5.378, 9.443, 10.34], [4.734, 4.031, 8.127], [4.033, 3.264, 0.518], [3.934, 6.455, 10.279], [7.226, 2.747, 2.695], [0.592, 7.193, 5.319], [0.382, 7.601, 10.602], [4.034, 6.608, 6.225], [1.312, 5.81, 2.464], [1.592, 4.118, 8.389], [9.803, 5.971, 8.048], [7.001, 1.972, 10.446], [5.478, 6.009, 2.74], [8.7, 6.141, 2.842], [2.445, 9.767, 5.293], [0.114, 9.371, 3.171], [7.281, 6.534, 9.95], [3.897, 0.959, 7.462]], "O": [[2.557, 1.924, 0.456], [5.681, 5.211, 6.635], [7.819, 6.37, 7.475], [8.72, 5.131, 9.553], [2.735, 1.072, 5.6], [8.423, 9.574, 5.256], [4.366, 10.277, 1.135], [2.224, 10.108, 3.291], [7.868, 5.977, 5.035], [4.498, 5.974, 4.38], [10.56, 1.563, 6.675], [1.189, 8.667, 9.125], [5.557, 0.083, 6.222], [6.804, 9.345, 1.337], [5.339, 2.424, 7.01], [7.975, 3.816, 6.63], [9.621, 7.613, 4.086], [1.407, 3.67, 6.335], [9.022, 9.644, 2.57], [1.426, 7.679, 3.433], [4.203, 8.739, 5.39], [10.498, 0.518, 4.088], [1.817, 5.469, 4.524], [4.395, 5.168, 1.282], [0.726, 2.843, 4.305], [5.215, 2.669, 9.658], [7.704, 0.992, 1.502], [8.461, 2.302, 9.004], [9.015, 2.635, 3.521], [3.993, 7.364, 8.297], [0.873, 9.103, 1.225], [7.837, 6.413, 1.071], [4.303, 10.31, 8.845], [9.335, 7.626, 9.519], [8.274, 3.267, 0.619], [8.133, 1.294, 6.367], [6.914, 8.421, 9.152], [0.4, 3.276, 10.357], [6.949, 7.473, 3.202], [6.475, 8.179, 6.105], [2.881, 2.505, 8.159], [0.249, 1.85, 1.859], [1.898, 3.997, 1.7], [3.403, 8.537, 10.386], [0.489, 9.334, 5.301], [5.664, 5.359, 9.386], [10.405, 6.485, 1.526], [10.267, 3.85, 8.122], [5.55, 7.387, 0.182], [2.458, 10.2, 7.294], [10.54, 5.427, 6.082], [3.22, 4.506, 9.751], [6.912, 0.055, 9.792], [9.847, 7.66, 6.737], [0.817, 5.974, 9.116], [9.154, 9.975, 0.054], [4.618, 8.035, 2.515], [6.29, 2.175, 4.271], [7.058, 4.759, 2.928], [5.678, 2.562, 1.352], [6.047, 9.847, 3.888], [9.298, 10.097, 7.801], [10.405, 4.994, 3.593], [2.237, 7.689, 6.34], [3.186, 5.099, 7.281], [2.216, 6.798, 0.851]], "Si": [[8.223, 10.239, 1.356], [0.621, 4.433, 5.001], [5.694, 9.418, 5.429], [7.298, 5.24, 6.389], [10.418, 1.956, 3.363], [6.094, 8.767, 2.702], [1.228, 2.723, 0.904]], "Ti": [[8.321, 7.767, 5.7], [2.838, 8.853, 8.526], [9.47, 10.735, 6.106], [8.412, 9.475, 9.217]]}}, "run_times": ["melt and quench on the learned potential PET-MAD-S 1.6 (with VASP's single points, to correct its pressure), 6 runs (98 to 101 atoms): 15,199 to 15,792 s each on 4 vCPUs (AMD EPYC).", "r²SCAN+rVV10 relaxation in VASP, 6 runs (98 to 101 atoms): 283 to 3,759 s each on 16 vCPUs (AMD EPYC, Intel Xeon).", "r²SCAN response to a field in VASP, 4 runs (98 to 101 atoms): 942 to 2,234 s each on 16 vCPUs (AMD EPYC, Intel Xeon).", "r²SCAN+rVV10 force constants in VASP, 4 runs (98 to 101 atoms): 640 to 841 s each on 16 vCPUs (AMD EPYC).", "r²SCAN+rVV10 elastic constants in VASP, 6 runs (98 to 101 atoms): 1,051 to 1,876 s each on 16 vCPUs (AMD EPYC, Intel Xeon).", "HSE06 levels in VASP, 4 runs (98 to 101 atoms): 140 to 418 s each on 16 vCPUs (AMD EPYC, Intel Xeon).", "r²SCAN optical spectrum in VASP, 4 runs (98 to 101 atoms): 543 to 1,079 s each on 16 vCPUs (AMD EPYC)."]}